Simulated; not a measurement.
{"formula": "CsNaCdSe2", "space_group": "I-4m2", "property": "band gap", "method": {"name": "HSE06, without phonons or spin–orbit coupling, but for the values that name the coupling", "program": "dft", "known_error": "In our tests on 150 semiconductors to which it gave 1 to 4 eV, HSE06 missed the measured gap by 0.3 eV on average, and was up to about 1 eV too narrow in ionic ones."}, "notes": ["In our tests on 16 gaps under 4 eV, HSE06 with the coupling was 0.2 eV narrower than measured on average, and it can be 1 eV narrower in an ionic crystal."], "values": {"band_gap_eV": 2.24, "gap_type": "direct", "valence_top_at": "Γ", "conduction_bottom_at": "Γ", "least_direct_gap_eV": 2.24, "band_gap_with_spin_orbit_eV": 2.17}, "structure": {"cell": {"a": 4.53, "c": 14.629}, "sites": [["Cs", "2a", 0, 0, 0], ["Na", "2c", 0, 0.5, 0.25], ["Cd", "2d", 0, 0.5, 0.75], ["Se", "4e", 0, 0, 0.3568]], "relaxed_in": "r²SCAN+rVV10", "starting_structure": "a calculated one from the Alexandria database"}, "ground_state": {"method": "r²SCAN+rVV10", "program": "dft", "energy_above_hull_meV_per_atom": 0, "band_gap_eV": 1.81, "magnetic_order": "none"}, "notes_on_the_results": {"notes": ["The gap with spin–orbit coupling is HSE06's, less the 0.07 eV that the coupling takes from the gap in r²SCAN on this structure."]}, "run_times": {"this_property": ["HSE06 single point with band energies (5 atoms, 75 k-points, bands at 2 k-points): 7 s on 16 vCPUs (AMD EPYC).", "r²SCAN single point, 2 runs (5 atoms): 6 s (75 k-points) and 12 s (243 k-points) on 4 vCPUs (Intel Xeon).", "r²SCAN single point with band energies, 2 runs (5 atoms, 75 k-points): 9 s (bands at 3 k-points) and 12 s (bands at 54 k-points) on 4 vCPUs (Intel Xeon).", "r²SCAN+SOC single point with band energies (5 atoms, 75 k-points, with a search for the band edges over many further k-points): 8 s on 16 vCPUs (AMD EPYC).", "Together these used 6.6 vCPU-minutes.", "Of these, the runs added for a study of the band edges with spin–orbit coupling (methods run: r²SCAN, r²SCAN+SOC) used 4.7 vCPU-minutes.", "A calculation may also rest on runs that weren't added for it."]}}